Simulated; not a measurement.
{"formula": "LaMg2Al2", "space_group": "I4/mmm", "property": "optical response and colour of a metal", "method": {"name": "r²SCAN", "program": "dft", "known_error": "In our tests on 21 metals, its reflectance near 633 nm missed the measured one by 4 percentage points in the median, but by 19 to 28 in copper, TiN and AuAl₂, and in an earlier test by 38 in VN."}, "notes": ["The spectrum is that of independent particles, without local fields or spin–orbit coupling. The free electrons' damping isn't calculated, but taken as 0.1 eV. The transitions between bands are smeared by 0.1 eV, and their lifetimes, which would smooth peaks and dips, are left out.", "A reflectance is a flat surface's at normal incidence, and the colour is that of its mirror reflection in daylight. They and ε are means over polarisations. The film is free-standing and has that mean ε, and the sunlight is AM1.5G. The sphere is far smaller than the wavelength, and a value for a range is a mean over photon energy. The dip is the lowest clear local minimum from 390 to 750 nm, and its place is only rough.", "r²SCAN misplaces the f levels of La, so the transitions from or to them are unreliable.", "The lowest plasmon is taken as the first energy at which ε₁ rises through zero with an ε₂ under 2, or under 5 if that zero is sharp. The strongest peak of energy loss can lie far higher. Over 8 eV ε₁ often grazes zero, so the plasmon can be many eV wide, and another zero could have counted. Its energy hasn't been tested against measurement."], "values": {"unscreened_plasma_energy_of_free_electrons_eV": 3.79, "least_unscreened_plasma_energy_over_polarisations_eV": 3.52, "polarisation_of_plasmon_and_onset": "across c", "lowest_plasmon_eV": 12.17, "interband_onset_eV": null, "reflectance_percent": {"450 nm": 61, "550 nm": 59, "633 nm": 58, "650 nm": 58}, "permittivity_at_633_nm": {"ε1": -2.8, "ε2": 22}, "dip_in_reflectance": {"wavelength_nm": 490, "reflectance_percent": 55}, "interband_ε2": {"0.5 eV": 30, "0.75 eV": 35, "1 eV": 40, "1.25 eV": 38, "1.5 eV": 26, "2 eV": 22, "3 eV": 12, "5 eV": 4.8}, "plasmonic_quality_−ε1/ε2_at_633_nm": 0.13, "colour_CIELAB": {"L*": 81, "a*": 2, "b*": -2, "C*": 2}, "sunlight_absorbed_by_an_opaque_piece_percent": 39, "daylight_through_a_10_nm_film_percent": 22, "width_of_hyperbolic_range_eV": 0.0, "absorption_of_a_small_sphere_in_water_um2_per_um3": {"400 to 700 nm": 15, "700 to 1350 nm": 4.8}, "mean_interband_ε2_from_800_to_2500_nm": 35}, "structure": {"cell": {"a": 4.485, "c": 12.052}, "sites": [["La", "2a", 0, 0, 0], ["Mg", "4d", 0, 0.5, 0.25], ["Al", "4e", 0, 0, 0.3949]], "relaxed_in": "r²SCAN", "starting_structure": "a calculated one from the Alexandria database"}, "ground_state": {"method": "r²SCAN", "program": "dft", "energy_above_hull_meV_per_atom": 24, "magnetic_order": "none"}, "notes_on_the_results": {"notes": ["The free electrons' plasma energy is 3.79 eV (3.9 across c and 3.5 along c). The plasmon is given for light polarised across c, where the crystal conducts best. That polarisation's ε₁ first rises through zero at 0.55 eV, but with an ε₂ of 42 that is too damped to count as a plasmon. The lowest zero that is sharp, or has little loss, is the plasmon at 12.17 eV.", "Up to 8 eV, the mean ε₂ of the transitions between bands has local peaks of 41 at 1.1 eV and 11 at 4.0 eV. For light polarised across c, the ε₂ of the transitions between bands is already over 1 at 0.3 eV, the lowest energy that is looked at, so no onset is given. A clear window, in which it stays under 1 just above the plasmon, is looked for only where the plasmon lies under 5 eV.", "Between 0.5 and 5 eV, a small sphere of it in water absorbs with its most prominent peak at 3.52 eV, where its cross-section for each volume is 49 μm² per μm³ and ε is −1.8 + 7.0i for the polarisation that absorbs most. By 5 eV that cross-section has risen further, to 90. The sphere's plasmon needs ε₁ near −3.5 and a small ε₂.", "From 0.56 eV to 0.77 eV, ε₁ is negative for one polarisation and positive for another, and that is the widest of several such stretches. But to count as hyperbolic it has to be larger in size than ε₂ in both, and no such range is 0.05 eV wide. Within that stretch it comes nearest at 0.64 eV, where ε is 5.2 + 46i across c and −12 + 33i along c."]}, "run_times": {"this_property": ["r²SCAN single point with independent-particle optics (5 atoms, 512 k-points, 66 bands, k·p interpolation between the k-points): 41 s on 4 vCPUs (AMD EPYC)."]}}